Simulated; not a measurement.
{"formula": "InVSe3", "space_group": "P2_1/m", "property": "refractive index and optical absorption", "method": {"name": "r²SCAN by independent particles, moved to HSE06's gap, without excitons, local fields, phonons or spin–orbit coupling", "program": "The DFT code for HSE06 without symmetry, with its own PAW data, and the DFT code for the rest", "known_error": "We have no test on magnets, and in our tests on 54 other crystals with direct gaps over 1.2 eV, it missed the refractive index measured below the gap by 3% on average."}, "notes": ["Spin–orbit coupling, which is left out, may change the gap and this spectrum.", "HSE06 can open a false gap in a magnetic chalcogenide, pnictide or intermetallic compound of V, Cr, Fe, Co or Ni that is really a metal, or make a real gap far too wide: in one of our tests three times the measured one.", "The onsets share the error of HSE06's gap. In our tests on 44 magnetic insulators of 3d metals, HSE06 missed the measured gap, mostly an edge of absorption, by 0.7 eV on average, and was usually too wide.", "The remaining notes are on the crystal's structure and ground state.", "r²SCAN can choose the wrong magnetic order, or give one to a crystal that really has none."], "caution": "Some of these results are doubtful; see the notes after them.", "structure": {"cell": {"a": 6.89, "b": 3.898, "c": 9.008, "beta": 94.38}, "sites": [["In", "2e", 0.1764, 0.25, 0.3993], ["V", "2e", 0.4213, 0.25, 0.8682], ["Se", "2e", 0.0687, 0.25, 0.6803], ["Se", "2e", 0.5203, 0.25, 0.3194], ["Se", "2e", 0.7379, 0.25, 0.9958]], "relaxed_in": "r²SCAN", "starting_structure": "a calculated one from the Alexandria database"}, "values": {"refractive_index_at_long_wavelengths": 3.07, "electronic_permittivity": 9.4, "refractive_index_at_589_nm": 3.79, "refractive_index_at_589_nm_by_polarisation": {"along b": 3.48, "nearly perpendicular to the bc plane": 3.51, "at 9° from c": 4.38}, "birefringence_at_long_wavelengths": 0.01, "birefringence_at_589_nm": 0.897, "abbe_number": null, "onset_of_direct_absorption_at_1_per_μm_eV": 1.18, "onset_above_band_gap_eV": 0.11, "onset_of_direct_absorption_at_10_per_μm_eV": 1.76, "direct_absorption_at_589_nm_per_μm": 19, "efficiency_of_an_ideal_solar_cell_0.5_μm_thick_by_direct_absorption_percent": 25.1}, "ground_state": {"method": "r²SCAN", "program": "dft", "energy_above_hull_meV_per_atom": 54, "magnetic_order": "antiferromagnetic"}, "notes_on_the_results": {"notes": ["Every transition is moved up by 0.75 eV, which makes the least direct gap 1.16 eV, as in HSE06. The band gap in HSE06 is 1.06 eV, and without phonons nothing is absorbed between the two. The spectrum's run in the DFT code moved the transitions up by 0.61 eV, and our own script moved them from there to HSE06's direct gap, keeping their dipoles and finding the change in ε₁ by the Kramers–Kronig relation.", "Those HSE06 gaps are of the lowest state from five starts without symmetry, on the same structure, which wasn't relaxed in that state. The spectrum's shape is still that of r²SCAN's own state, whose orbitals may be filled another way, so it's less sure than usual, above all near the edge.", "The transition across r²SCAN's least direct gap is weak: its Kane energy 2|p|²/m is 0.07 eV, as a mean over polarisations. The first transition at that point whose mean Kane energy is 1 eV or more lies 1.46 eV higher.", "Some polarisation reaches 1 per μm at 1.16 eV, and at 1.74 eV all of them do, a spread of 0.58 eV. The first polarisation lies at 28° from a and the last at 33° from a, 61° apart. In between, the strongest absorption falls back to 1.9 per μm, at 1.62 eV.", "Up to 8 eV, the mean ε₂, smoothed by 0.1 eV, has peaks of 7.3 at 2.2 eV and 11 at 4.1 eV.", "Light of 589 nm lies above the direct gap, so the index there is the real part of a complex one, which we haven't tested and which can change fast with the wavelength. The mean index doesn't rise from 656 nm to 486, where it is 3.69 and 3.16, so it has no Abbe number.", "The mean indices, the absorption, its onsets and the efficiency are from n and k averaged over the three principal polarisations, whose permittivities are the eigenvalues of the complex tensor. The electronic permittivity is the mean of those eigenvalues in the static limit, and so needn't be the mean index squared. At 589 nm the three polarisations have indices of 3.48, 3.52 and 4.37, and coefficients 4πk/λ of 34, 3.1 and 21 per μm. The onsets that are given for single polarisations are for linear ones, which needn't be these. Where the polarisations differ much, a real film or powder can be far from their mean, depending on its grains' size and orientation.", "Sunlight (AM1.5G) offers 45.0 mA/cm² above the band gap of 1.06 eV, of which a film 500 nm thick on a mirror, with no reflection at its front, absorbs 35.5 by direct transitions. With only the radiative loss of a perfect absorber with that gap, a film's efficiency would be 25.1%. That is as uncertain as the absorption near the edge.", "The shift exceeds the gap that it corrects, so the strength of the absorption near the edge is uncertain. Where that absorption is strong, the index is uncertain too, even at long wavelengths. In a magnet one shift for all transitions is crude, and those within an ion's own shell, which colour many such crystals, are missing.", "The remaining notes are on the crystal's structure and ground state.", "Without a U, the gap in r²SCAN of a compound with moments on an open d shell can be several times too narrow."]}, "run_times": {"this_property": ["HSE06 single point with band energies (20 atoms, 18 k-points, bands at 9 k-points, spin-polarised): 3.2 min on 16 vCPUs (AMD EPYC).", "PBEsol+U single point, 2 runs (20 atoms, 8 k-points, spin-polarised): 13 to 15 s each on 4 vCPUs (AMD EPYC).", "PBEsol+U search for the lowest filling of the orbitals (20 atoms, 8 k-points, spin-polarised, light settings): 2.1 min on 4 vCPUs (AMD EPYC).", "HSE06 single point with band energies (20 atoms, 18 k-points, bands at 9 k-points, spin-polarised): 21 min on 16 vCPUs (AMD EPYC).", "HSE06 single point with band energies (20 atoms, 18 k-points, spin-polarised, from the usual start, bands at 9 k-points): 8.5 min on 16 vCPUs (Intel Xeon).", "HSE06 search for a lower state (20 atoms, 18 k-points, spin-polarised, without symmetry, with all 5 starts and their SCFs on moved atoms, bands at 11 k-points): 65 min on 16 vCPUs (Intel Xeon).", "r²SCAN single point with independent-particle optics, 2 runs (20 atoms, 210 k-points, spin-polarised): 4.8 min (1 k-point for the optics, 45 empty bands) and 45 min (109 empty bands, k·p interpolation between the k-points) on 16 vCPUs (AMD EPYC).", "Together these used 40 vCPU-hours.", "Of these, the runs added for an absorption spectrum (methods run: r²SCAN) used 13 vCPU-hours.", "A calculation may also rest on runs that weren't added for it."]}}